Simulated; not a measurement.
{"formula": "NdMgSi2", "space_group": "I4_1/amd", "property": "Raman spectrum", "method": {"name": "harmonic modes at Γ, from force constants by perturbation theory in r²SCAN", "program": "Our DFT code, with our own scripts for the modes and their symmetries", "known_error": "In our tests on 8 metals, half of 23 measured Raman lines were met within 2.1%, but three were 13 to 15% off."}, "notes": ["Only a few kinds of bond are examined in naming a mode's motion, so it may also stretch others.", "The lines' areas aren't calculated.", "The k-points can move a metal's low modes far: in our tests a denser mesh raised one by half in one metal, and made a large imaginary one real in another.", "Our tests of these vibrations against measurement had no crystal with a partly filled 4f shell in the core.", "The remaining notes are on the crystal's structure and ground state.", "Nd is calculated as trivalent, with its 4f electrons held in the core, so their moment and levels are left out. Its PAW file is pslibrary's, regenerated with an added f projector that was set by agreement with VASP."], "caution": "Some of these results are doubtful; see the notes after them.", "structure": {"origin_choice": 2, "cell": {"a": 4.262, "c": 36.658}, "sites": [["Nd", "8e", 0, 0.25, 0.2975], ["Mg", "8e", 0, 0.25, 0.1249], ["Si", "8e", 0, 0.25, 0.7641], ["Si", "8e", 0, 0.25, 0.8271]], "relaxed_in": "r²SCAN", "starting_structure": "a calculated one from the Materials Project"}, "values": {"lines_allowed_by_symmetry": 16, "strongest_line_cm-1": null, "strongest_line_percent_of_area": null, "strongest_line_efficiency_1e-9_per_cm_per_sr": null, "total_efficiency_1e-9_per_cm_per_sr": null, "lines": [{"frequency_cm-1": 68, "symmetry": "Eg", "kinetic_energy_and_motion": "Nd 67%, Mg 18%"}, {"frequency_cm-1": 94, "symmetry": "Eg", "kinetic_energy_and_motion": "Nd 93%"}, {"frequency_cm-1": 106, "symmetry": "B1g", "kinetic_energy_and_motion": "Nd 90%"}, {"frequency_cm-1": 112, "symmetry": "A1g", "kinetic_energy_and_motion": "Nd 99%"}, {"frequency_cm-1": 130, "symmetry": "Eg", "kinetic_energy_and_motion": "Si 84%"}, {"frequency_cm-1": 144, "symmetry": "Eg", "kinetic_energy_and_motion": "Mg 45%, Si 29%, Nd 26%"}, {"frequency_cm-1": 193, "symmetry": "B1g", "kinetic_energy_and_motion": "Mg 53%, Si 38%"}, {"frequency_cm-1": 214, "symmetry": "A1g", "kinetic_energy_and_motion": "Mg 100%"}, {"frequency_cm-1": 219, "symmetry": "Eg", "kinetic_energy_and_motion": "Mg 51%, Si 47%"}, {"frequency_cm-1": 228, "symmetry": "Eg", "kinetic_energy_and_motion": "Si 95%"}, {"frequency_cm-1": 276, "symmetry": "A1g", "kinetic_energy_and_motion": "Si 100%"}, {"frequency_cm-1": 315, "symmetry": "B1g", "kinetic_energy_and_motion": "Si 61%, Mg 38%"}, {"frequency_cm-1": 332, "symmetry": "Eg", "kinetic_energy_and_motion": "Mg 75%, Si 25%"}, {"frequency_cm-1": 422, "symmetry": "Eg", "kinetic_energy_and_motion": "Si 100%; stretches Si–Si"}, {"frequency_cm-1": 464, "symmetry": "B1g", "kinetic_energy_and_motion": "Si 99%; stretches Si–Si"}, {"frequency_cm-1": 473, "symmetry": "A1g", "kinetic_energy_and_motion": "Si 100%; stretches Si–Si"}], "optical_modes_by_where_symmetry_allows_them": {"Raman": "4A1g + 4B1g + 8Eg", "infrared": "3A2u + 7Eu", "neither Raman nor infrared": "4B2u"}}, "ground_state": {"method": "r²SCAN", "program": "our DFT code", "energy_above_hull_meV_per_atom": 0, "magnetic_order_without_4f_moments": "none"}, "notes_on_the_results": {"notes": ["In r²SCAN the crystal has no gap, so any laser would be in resonance.", "A separate calculation of its harmonic spectrum, by frozen waves, found no imaginary mode at its own wavevectors."]}, "run_times": {"this_property": ["Our DFT code, r²SCAN DFPT Γ-point phonons with their ground state (16 atoms, 256 k-points): 12 min on 16 vCPUs (AMD EPYC)."]}}